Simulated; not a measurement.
{"formula": "HfRuGe2", "space_group": "Pbam", "property": "Bader charges", "method": {"name": "r²SCAN, with Bader's analysis of the density", "program": "our DFT code", "known_error": "In our tests on over 100 crystals, our DFT code's and VASP's mean charges of an element differed by 0.01 e in the median, and by about 0.3 e at most, in perchlorates, where our DFT code's match a calculation with all the electrons."}, "notes": ["Sites are numbered by element in the order of the structure's list, and are given only where an element's atoms differ by 0.05 e or more.", "A Bader charge is not an oxidation state: in a salt it's usually smaller, and in an alloy it also counts how the atoms share the space.", "Our own script averages the atoms' charges, and gives any maximum of the density on a bond between two like atoms of a non-metal or metalloid to those atoms.", "Electrons between the atoms, as in an electride, count as an atom's unless the density has a maximum there.", "The values leave out spin–orbit coupling."], "structure": {"cell": {"a": 9.253, "b": 10.393, "c": 8.041}, "sites": [["Hf", "4g", 0.1638, 0.1792, 0], ["Hf", "8i", 0.176, 0.4493, 0.2388], ["Ru", "4e", 0, 0, 0.2457], ["Ru", "8i", 0.0918, 0.7393, 0.2531], ["Ge", "4g", 0.0395, 0.6147, 0], ["Ge", "4g", 0.131, 0.896, 0], ["Ge", "4h", 0.0353, 0.6137, 0.5], ["Ge", "4h", 0.1332, 0.9018, 0.5], ["Ge", "8i", 0.1584, 0.1805, 0.3473]], "relaxed_in": "r²SCAN", "starting_structure": "a calculated one from the Materials Project"}, "values": {"mean_charges_e": {"Hf": 1.59, "Ru": -0.68, "Ge": -0.45}, "charges_of_unlike_sites_e": {"Ru1": -0.64, "Ru2": -0.7, "Ge1": -0.91, "Ge2": -0.74, "Ge3": -0.34, "Ge4": -0.17, "Ge5": -0.27}, "mean_basin_volumes_Å3": {"Hf": 13.9, "Ru": 17.0, "Ge": 16.8}}, "ground_state": {"method": "r²SCAN", "program": "our DFT code", "energy_above_hull_meV_per_atom": 35, "magnetic_order": "none"}, "run_times": {"this_property": ["Our DFT code, r²SCAN single point with Bader charges (48 atoms, 120 k-points): 3.2 min on 16 vCPUs (Intel Xeon)."]}}